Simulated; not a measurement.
{"formula": "PdSn6Bi2", "space_group": "P-62m", "property": "optical response and colour of a metal", "method": {"name": "r²SCAN+rVV10", "program": "dft", "known_error": "In our tests on 21 metals, its reflectance near 633 nm missed the measured one by 4 percentage points in the median, but by 19 to 28 in copper, TiN and AuAl₂, and in an earlier test by 38 in VN."}, "notes": ["The spectrum is that of independent particles, without local fields or spin–orbit coupling. The free electrons' damping isn't calculated, but taken as 0.1 eV. The transitions between bands are smeared by 0.1 eV, and their lifetimes, which would smooth peaks and dips, are left out.", "A reflectance is a flat surface's at normal incidence, and the colour is that of its mirror reflection in daylight. They and ε are means over polarisations. The film is free-standing and has that mean ε, and the sunlight is AM1.5G. The sphere is far smaller than the wavelength, and a value for a range is a mean over photon energy.", "The lowest plasmon is taken as the first energy at which ε₁ rises through zero with an ε₂ under 2, or under 5 if that zero is sharp. The strongest peak of energy loss can lie far higher. Over 8 eV ε₁ often grazes zero, so the plasmon can be many eV wide, and another zero could have counted. Its energy hasn't been tested against measurement."], "values": {"unscreened_plasma_energy_of_free_electrons_eV": 4.71, "least_unscreened_plasma_energy_over_polarisations_eV": 4.59, "polarisation_of_plasmon_and_onset": "none, as they are those of the mean ε", "lowest_plasmon_eV": 13.44, "interband_onset_eV": null, "reflectance_percent": {"450 nm": 75, "550 nm": 76, "633 nm": 77, "650 nm": 76}, "permittivity_at_633_nm": {"ε1": -27, "ε2": 35}, "interband_ε2": {"0.5 eV": 108, "0.75 eV": 103, "1 eV": 99, "1.25 eV": 73, "1.5 eV": 55, "2 eV": 33, "3 eV": 13, "5 eV": 4.1}, "plasmonic_quality_−ε1/ε2_at_633_nm": 0.76, "colour_CIELAB": {"L*": 90, "a*": 1, "b*": 0, "C*": 1}, "sunlight_absorbed_by_an_opaque_piece_percent": 24, "daylight_through_a_10_nm_film_percent": 12, "width_of_hyperbolic_range_eV": 0.0, "absorption_of_a_small_sphere_in_water_um2_per_um3": {"400 to 700 nm": 7.9, "700 to 1350 nm": 2.1}, "mean_interband_ε2_from_800_to_2500_nm": 89}, "structure": {"cell": {"a": 8.157, "c": 4.229}, "sites": [["Pd", "1a", 0, 0, 0], ["Sn", "3f", 0.3543, 0, 0], ["Sn", "3g", 0.767, 0, 0.5], ["Bi", "2d", "1/3", "2/3", 0.5]], "relaxed_in": "r²SCAN+rVV10", "starting_structure": "a calculated one from the Alexandria database"}, "ground_state": {"method": "r²SCAN+rVV10", "program": "dft", "energy_above_hull_meV_per_atom": 121, "magnetic_order": "none"}, "notes_on_the_results": {"notes": ["The free electrons' plasma energy is 4.71 eV (4.6 across c and 4.9 along c). The mean ε₁ first rises through zero at 0.47 eV, but with an ε₂ of 122 that is too damped to count as a plasmon. The lowest zero that is sharp, or has little loss, is the plasmon at 13.44 eV.", "The mean ε₂ of the transitions between bands is already over 1 at 0.3 eV, the lowest energy that is looked at, so no onset is given. A clear window, in which it stays under 1 just above the plasmon, is looked for only where the plasmon lies under 5 eV.", "At 633 nm, depending on the polarisation, it reflects 79% across c and 72% along c, a contrast of 7 points.", "The absorption of a small sphere of it in water has no strong, clear peak between 0.5 and 5 eV, but rises to 93 μm² per μm³ by 5 eV. The sphere's plasmon needs ε₁ near −3.5 and a small ε₂.", "From 0.41 eV to 0.89 eV, ε₁ is negative for one polarisation and positive for another. But to count as hyperbolic it has to be larger in size than ε₂ in both, and no such range is 0.05 eV wide. Within that stretch it comes nearest at 0.52 eV, where ε is 27 + 139i across c and −27 + 101i along c."]}, "run_times": {"this_property": ["r²SCAN+rVV10 single point with independent-particle optics (9 atoms, 270 k-points, 141 bands, k·p interpolation between the k-points): 1.8 min on 4 vCPUs (AMD EPYC)."]}}